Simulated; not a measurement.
{"material": "amorphous SiO₂/largely crystalline HfO₂ with an oxide layer of 50% Al and 50% W", "family": "dipole layers between amorphous silica and largely crystalline hafnia", "design": {"dopant": "Al", "codopant": "W", "share": 50}, "added_cations_1e14_per_cm2": {"Al": 3.63, "W": 3.63}, "method": "Learned potentials made this structure. NEP89 quenched the two films, and PET-MAD relaxed them, and then, with every mass set to 25 u, melted the middle of the stack at 5000 K, held it at 3200 K for 4.5 ps, cooled it to 1400 K in 9 ps and then to 100 K, and relaxed it. r²SCAN at 500 eV (PAW, Γ point, dipole correction) then relaxed it for up to 12 steps, towards 0.12 eV/Å. Atoms tagged 0 stayed where the potentials put them, and those tagged 2 moved as one body. The undoped stacks' and crystalline oxides' values were calculated beforehand in the DFT code, with the same PAW files. A threshold shift is the vacuum step of a blank, which is the same stack with a layer of HfO₂, less this stack's.", "check_against_measurements": "This method missed its check: for six elements, differences between mean shifts were 0.32 V off, where 0.25 was allowed and predicting no change gives 0.44. That supports a large change's direction, and not its size. The other quantities are unchecked. Measured with Al alone, in other stacks: +40 mV for each 10¹⁴/cm² (Suarez-Segovia et al., IEEE Electron Device Letters), and +0.12 V for 0.56 nm of its oxide (Zheng et al., IEEE Transactions on Electron Devices, 2022). No measured shift was compared for W.", "limits": "There is no silicon channel, gate metal or fixed charge, and the layer was put at the interface by hand. The potentials have no explicit long-range electrostatics. PET-MAD's energies favour large dipoles more than r²SCAN's do, so it probably exaggerates differences between layers. The slab's free faces can set its gap. The melt's height is fixed by an assumed volume for each oxide, which the added thickness mostly repeats.", "note": "This is one small glass. Its step scatters from glass to glass by 0.6 to 1.2 V, depending on the layer, so only the mean of many is a prediction. A state's shares are as the DFT code divides it among the atoms, and another division would give other shares.", "zero_of_the_shifts": "The blank only adds HfO₂ to HfO₂, which should shift nothing, yet its vacuum step lies 0.26 ± 0.05 V from that of the stack with no layer, for an unknown cause. So the zero of these shifts is unsure by about that much, and those from the blank were mostly more negative than the measured ones.", "threshold_shift_of_all_cells_V": {"mean": 0.095, "standard_error": 0.073, "cells": 124, "mean_from_the_stack_with_no_layer": 0.362}, "r2SCAN": {"vacuum_step_hafnia_less_silica_eV": -0.571, "slab_gap_eV": 2.816, "highest_filled_state_shares": {"O": 0.95, "Si": 0.0, "Hf": 0.04, "W": 0.0, "Al": 0.0}, "lowest_empty_state_shares": {"O": 0.41, "Si": 0.02, "Hf": 0.03, "W": 0.54, "Al": 0.0}, "threshold_shift_V": -0.798, "largest_force_left_eV_per_angstrom": 0.066, "dopants": {"Al": {"effective_coordination_number": 4.06, "oxygen_bond_angstrom": 1.779, "share_of_its_oxygens_on_Si": 0.4, "share_of_its_oxygens_on_Hf": 0.4}, "W": {"effective_coordination_number": 4.72, "oxygen_bond_angstrom": 1.845, "share_of_its_oxygens_on_Si": 0.21, "share_of_its_oxygens_on_Hf": 0.47}}, "Si_O_Si_bridges": 41, "oxygens_on_one_Si": 14, "O_O_bonds": 0}, "structure_from_the_learned_potentials": {"cell_angstrom": [10.5, 10.5, 30.0], "elements": "O O Si O O O O Si Si O O Si O O O Si O O Si Si Si O O Si O O O Si O O Si Si O O O O O Si Si O O O Si Si O O Si O O Si O O O O O O O O O Si O Si Si O O O O Si Si O O Si Hf O O O Hf Hf O O O Hf O Hf O Hf Hf O O Hf Hf O O O O Hf O O O O Hf Hf O Hf Hf O O O O O O O O O Hf Hf Hf Hf O O O O O Hf O O Hf O O O O Hf O O O Hf Hf O O O Hf O O O W O W O O W O O O O O Al Al Al Al O O O O O W O O O O O", "tags": "10001011101011000110110111110011001110110101000100010101111001010000100011221212111121222222212221121212211211221112122212211111111212221122122111111111111111111111111111", "positions_angstrom": [[9.731, 1.441, 11.537], [0.514, 7.755, 8.244], [7.578, 5.099, 6.282], [5.448, 2.96, 7.636], [9.819, 0.43, 14.02], [6.96, 9.418, 6.065], [1.561, 10.472, 12.897], [9.32, 1.706, 13.099], [2.714, 0.485, 9.714], [1.35, 4.02, 5.698], [4.842, 2.492, 17.228], [0.034, 3.964, 6.682], [1.293, 1.196, 9.998], [6.168, 9.682, 16.281], [3.249, 5.728, 5.928], [6.077, 6.374, 8.536], [7.47, 6.648, 5.708], [9.856, 6.73, 10.01], [10.297, 0.614, 10.285], [3.808, 7.034, 6.692], [6.5, 0.785, 12.53], [7.708, 1.653, 13.125], [5.039, 7.69, 5.863], [6.346, 5.928, 18.043], [10.361, 9.508, 10.567], [8.101, 8.879, 9.745], [6.933, 0.41, 11.009], [5.578, 7.416, 11.049], [6.71, 7.757, 7.969], [0.316, 5.029, 7.874], [6.812, 9.877, 9.768], [2.666, 9.511, 12.186], [4.504, 6.445, 8.066], [2.979, 3.756, 7.769], [5.878, 10.168, 13.456], [3.396, 10.473, 11.095], [9.866, 3.094, 13.684], [4.164, 3.02, 8.593], [9.348, 8.22, 10.538], [0.338, 8.408, 13.906], [4.05, 3.232, 5.445], [1.893, 6.048, 9.776], [5.555, 2.891, 6.03], [0.663, 10.074, 14.171], [9.461, 0.794, 8.876], [3.743, 1.508, 9.002], [9.966, 0.881, 7.346], [5.619, 8.856, 10.281], [0.534, 10.145, 7.034], [2.902, 4.169, 6.178], [2.411, 9.718, 8.773], [6.356, 6.313, 10.113], [6.595, 4.036, 5.518], [5.329, 1.983, 12.26], [0.008, 2.388, 7.07], [8.891, 7.995, 12.118], [6.134, 7.287, 12.559], [4.083, 6.853, 10.935], [1.954, 8.287, 11.346], [0.559, 6.25, 8.884], [9.084, 4.483, 6.116], [9.411, 7.559, 13.565], [1.488, 8.949, 7.688], [4.503, 3.769, 10.038], [8.576, 0.774, 6.536], [6.12, 1.372, 5.855], [6.996, 5.216, 7.817], [7.029, 0.372, 6.791], [2.504, 6.776, 11.11], [2.605, 8.134, 6.802], [6.599, 0.377, 8.415], [6.583, 7.89, 6.344], [6.13, 6.046, 14.082], [3.961, 7.623, 19.791], [6.51, 5.562, 24.547], [1.591, 0.314, 22.741], [4.014, 0.318, 20.378], [2.702, 9.061, 23.023], [7.902, 2.26, 20.882], [9.367, 3.812, 22.542], [1.353, 10.417, 18.492], [0.131, 5.115, 17.856], [3.92, 0.141, 18.354], [9.192, 3.711, 20.317], [4.067, 2.064, 24.511], [2.063, 7.339, 20.09], [0.115, 0.31, 24.128], [4.121, 0.314, 22.547], [9.316, 2.063, 24.502], [2.704, 2.063, 23.032], [7.952, 5.561, 23.019], [9.314, 5.566, 24.498], [6.511, 9.057, 24.547], [2.38, 1.879, 16.949], [1.258, 2.062, 24.555], [5.366, 0.308, 24.132], [4.118, 3.811, 22.548], [0.215, 8.407, 20.204], [2.051, 6.663, 15.309], [6.837, 3.809, 22.74], [1.93, 3.723, 20.253], [5.365, 7.308, 24.125], [2.475, 9.362, 20.895], [5.365, 3.81, 24.133], [7.953, 2.06, 23.024], [1.631, 3.841, 18.256], [0.217, 5.445, 19.916], [1.588, 3.812, 22.741], [1.336, 10.192, 15.62], [5.556, 5.57, 21.121], [9.365, 7.31, 22.536], [6.838, 0.31, 22.737], [8.308, 5.526, 20.906], [7.737, 5.016, 13.974], [7.248, 0.364, 20.198], [0.113, 3.811, 24.13], [5.652, 7.492, 20.7], [2.702, 5.563, 23.025], [1.257, 5.564, 24.549], [9.369, 0.315, 22.54], [6.407, 4.474, 18.747], [4.116, 7.309, 22.541], [6.51, 2.058, 24.551], [4.786, 9.215, 14.931], [4.83, 6.459, 17.746], [2.7, 1.884, 20.911], [0.443, 0.097, 20.318], [5.486, 1.701, 20.512], [6.938, 1.783, 15.73], [9.199, 0.189, 19.652], [3.303, 8.666, 16.603], [0.113, 7.311, 24.122], [7.889, 8.768, 20.872], [1.584, 7.312, 22.73], [4.068, 9.059, 24.497], [7.952, 9.06, 23.017], [5.486, 3.779, 20.369], [9.393, 6.898, 17.962], [6.836, 7.311, 22.73], [1.259, 9.058, 24.547], [9.016, 7.243, 20.052], [9.317, 9.062, 24.492], [4.066, 5.564, 24.502], [8.441, 7.589, 14.842], [4.414, 3.469, 11.889], [6.822, 0.774, 18.338], [3.317, 6.696, 16.677], [2.19, 5.977, 12.456], [3.459, 8.822, 13.377], [2.54, 0.123, 17.081], [3.322, 4.848, 16.542], [9.246, 3.877, 18.372], [9.779, 5.267, 15.927], [2.814, 3.079, 12.251], [2.531, 5.561, 20.965], [9.392, 4.63, 14.289], [8.651, 6.619, 16.354], [3.334, 3.376, 17.566], [1.401, 6.754, 13.753], [4.087, 0.445, 15.748], [5.59, 9.603, 20.562], [6.946, 7.055, 19.105], [0.282, 2.445, 20.435], [10.216, 6.106, 13.503], [5.859, 1.009, 16.784], [2.011, 6.73, 18.072], [7.032, 6.019, 16.566], [4.956, 4.722, 13.069], [4.776, 7.084, 15.207], [3.794, 3.723, 19.339]]}, "structure_after_r2SCAN": {"cell_angstrom": [10.5, 10.5, 30.0], "elements": "O O Si O O O O Si Si O O Si O O O Si O O Si Si Si O O Si O O O Si O O Si Si O O O O O Si Si O O O Si Si O O Si O O Si O O O O O O O O O Si O Si Si O O O O Si Si O O Si Hf O O O Hf Hf O O O Hf O Hf O Hf Hf O O Hf Hf O O O O Hf O O O O Hf Hf O Hf Hf O O O O O O O O O Hf Hf Hf Hf O O O O O Hf O O Hf O O O O Hf O O O Hf Hf O O O Hf O O O W O W O O W O O O O O Al Al Al Al O O O O O W O O O O O", "tags": "10001011101011000110110111110011001110110101000100010101111001010000100011221212111121222222212221121212211211221112122212211111111212221122122111111111111111111111111111", "positions_angstrom": [[9.706, 1.439, 11.488], [0.514, 7.755, 8.244], [7.578, 5.099, 6.282], [5.448, 2.96, 7.636], [9.688, 0.338, 13.905], [6.96, 9.418, 6.065], [1.459, 10.413, 12.774], [9.254, 1.668, 13.037], [2.709, 0.488, 9.703], [1.35, 4.02, 5.698], [4.791, 2.502, 16.87], [0.034, 3.964, 6.682], [1.288, 1.198, 9.975], [6.1, 9.618, 16.142], [3.249, 5.728, 5.928], [6.077, 6.374, 8.536], [7.47, 6.648, 5.708], [9.854, 6.718, 9.986], [10.298, 0.606, 10.268], [3.808, 7.034, 6.692], [6.466, 0.772, 12.446], [7.647, 1.688, 13.018], [5.039, 7.69, 5.863], [6.27, 5.834, 17.808], [10.351, 9.497, 10.538], [8.134, 8.901, 9.606], [6.961, 0.399, 10.948], [5.585, 7.39, 11.06], [6.71, 7.757, 7.969], [0.316, 5.029, 7.874], [6.824, 9.855, 9.734], [2.597, 9.465, 12.106], [4.504, 6.445, 8.066], [2.979, 3.756, 7.769], [5.868, 10.105, 13.319], [3.376, 10.446, 11.072], [9.868, 3.017, 13.632], [4.164, 3.02, 8.593], [9.329, 8.223, 10.45], [0.211, 8.348, 13.743], [4.05, 3.232, 5.445], [1.917, 6.022, 9.713], [5.555, 2.891, 6.03], [0.543, 9.998, 14.03], [9.461, 0.794, 8.876], [3.743, 1.508, 9.002], [9.966, 0.881, 7.346], [5.66, 8.826, 10.284], [0.534, 10.145, 7.034], [2.902, 4.169, 6.178], [2.411, 9.718, 8.773], [6.368, 6.3, 10.111], [6.595, 4.036, 5.518], [5.254, 1.92, 12.174], [0.008, 2.388, 7.07], [8.754, 7.994, 11.975], [6.079, 7.238, 12.586], [4.088, 6.845, 10.901], [1.914, 8.244, 11.238], [0.559, 6.25, 8.884], [9.084, 4.483, 6.116], [9.289, 7.5, 13.392], [1.488, 8.949, 7.688], [4.483, 3.786, 10.026], [8.576, 0.774, 6.536], [6.12, 1.372, 5.855], [6.996, 5.216, 7.817], [7.029, 0.372, 6.791], [2.513, 6.748, 11.05], [2.605, 8.134, 6.802], [6.599, 0.377, 8.415], [6.583, 7.89, 6.344], [6.116, 5.933, 14.071], [3.862, 7.615, 19.478], [6.473, 5.521, 24.232], [1.554, 0.273, 22.426], [3.968, 0.264, 20.072], [2.665, 9.02, 22.708], [7.845, 2.24, 20.574], [9.331, 3.771, 22.228], [1.372, 10.383, 18.273], [0.112, 5.095, 17.592], [3.96, 0.16, 18.04], [9.135, 3.688, 19.997], [4.031, 2.023, 24.197], [1.978, 7.306, 19.846], [0.079, 0.269, 23.814], [4.084, 0.273, 22.232], [9.28, 2.022, 24.188], [2.668, 2.022, 22.717], [7.915, 5.52, 22.704], [9.278, 5.525, 24.184], [6.474, 9.016, 24.233], [2.329, 1.816, 16.671], [1.222, 2.021, 24.24], [5.33, 0.267, 23.817], [4.082, 3.77, 22.233], [0.159, 8.377, 19.931], [1.902, 6.669, 15.163], [6.8, 3.768, 22.426], [1.894, 3.671, 19.961], [5.328, 7.268, 23.811], [2.428, 9.327, 20.616], [5.329, 3.769, 23.818], [7.917, 2.019, 22.71], [1.582, 3.789, 17.971], [0.156, 5.386, 19.641], [1.551, 3.771, 22.427], [1.249, 10.094, 15.452], [5.466, 5.518, 20.801], [9.329, 7.269, 22.221], [6.801, 0.269, 22.423], [8.24, 5.493, 20.604], [7.692, 4.911, 13.747], [7.208, 0.327, 19.925], [0.076, 3.77, 23.816], [5.532, 7.44, 20.387], [2.665, 5.522, 22.711], [1.221, 5.523, 24.234], [9.333, 0.274, 22.226], [6.429, 4.38, 18.487], [4.079, 7.268, 22.227], [6.474, 2.017, 24.237], [4.768, 9.13, 14.769], [4.731, 6.281, 17.554], [2.636, 1.817, 20.601], [0.382, 0.109, 20.07], [5.426, 1.642, 20.283], [6.906, 1.684, 15.483], [9.165, 0.177, 19.357], [3.253, 8.616, 16.436], [0.076, 7.27, 23.808], [7.867, 8.76, 20.572], [1.548, 7.271, 22.416], [4.031, 9.018, 24.183], [7.915, 9.019, 22.703], [5.45, 3.708, 20.092], [9.324, 6.876, 17.722], [6.799, 7.27, 22.415], [1.223, 9.017, 24.233], [8.958, 7.229, 19.789], [9.28, 9.021, 24.178], [4.029, 5.523, 24.188], [8.302, 7.522, 14.652], [4.337, 3.416, 11.86], [6.758, 0.809, 18.093], [3.238, 6.63, 16.462], [2.154, 5.927, 12.366], [3.371, 8.751, 13.282], [2.513, 0.066, 16.84], [3.216, 4.795, 16.222], [9.234, 3.837, 18.058], [9.71, 5.268, 15.696], [2.733, 3.011, 12.188], [2.486, 5.51, 20.656], [9.339, 4.575, 14.099], [8.572, 6.578, 16.158], [3.265, 3.327, 17.264], [1.284, 6.717, 13.602], [4.029, 0.38, 15.467], [5.548, 9.551, 20.257], [6.857, 7.004, 18.81], [0.226, 2.409, 20.148], [10.112, 6.064, 13.278], [5.788, 0.975, 16.544], [1.929, 6.654, 17.854], [6.938, 5.939, 16.299], [4.884, 4.649, 13.044], [4.674, 7.018, 15.065], [3.764, 3.628, 19.036]]}, "run_times": ["melt and quench of 2 cells with the learned potential PET-MAD, 64 runs (170 atoms): 2,884 to 5,459 s each on 4 vCPUs (AMD EPYC).", "r²SCAN relaxation, 127 runs (170 atoms): 126 to 1,342 s each on 16 vCPUs (AMD EPYC, Intel Xeon).", "HSE06 single point, 4 runs (170 atoms): 478 to 1,537 s each on 16 vCPUs (AMD EPYC, Intel Xeon)."]}